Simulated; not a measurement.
{"formula": "LiTlZrF6", "space_group": "P-31c", "property": "spin–orbit splittings at the band edges", "method": {"name": "r²SCAN with spin–orbit coupling", "program": "dft", "known_error": "In our tests on 11 semiconductors with no atom heavier than tellurium, r²SCAN's split-off energies were typically 5% under the measured ones (in Carrier and Wei, arXiv:cond-mat/0403409), while its gaps are usually too narrow, and its spin splittings have had only one test against measurement (Sakano et al., arXiv:1205.3005)."}, "notes": ["The bands, and so the gap, were made self-consistent with spin–orbit coupling, with no atom moved.", "The crystal has an inversion, which with time reversal keeps every level twofold, so no band's spins are split.", "The remaining notes are on the crystal's structure and ground state.", "The gap of a halide in r²SCAN is typically 25 to 35% too narrow, by our tests.", "With spin–orbit coupling a gap in r²SCAN is usually too narrow, so it needn't be nearer the real one than the gap without."], "values": {"r²SCAN_gap_without_the_coupling_eV": 5.89, "r²SCAN_gap_with_the_coupling_eV": 5.61, "valence_top_at": "Γ", "conduction_bottom_at": "M", "valence_spin_splitting_meV": 0, "valence_spin_splitting_coefficient_α_eV_Å": 0, "conduction_spin_splitting_meV": 0, "conduction_spin_splitting_coefficient_α_eV_Å": 0}, "structure": {"cell": {"a": 5.414, "c": 12.08}, "sites": [["Li", "2c", "1/3", "2/3", 0.25], ["Tl", "2b", 0, 0, 0], ["Zr", "2d", "2/3", "1/3", 0.25], ["F", "12i", 0.0032, 0.3847, 0.6567]], "relaxed_in": "r²SCAN", "starting_structure": "a calculated one from the Alexandria database"}, "ground_state": {"method": "r²SCAN", "program": "dft", "energy_above_hull_meV_per_atom": 44, "magnetic_order": "none"}, "notes_on_the_results": {"notes": ["Without the coupling, neither edge is a threefold level that lies clear of the other bands, so no split-off energy is given."]}, "run_times": {"this_property": ["r²SCAN+SOC single point with band energies (18 atoms, 48 k-points, with a search for the band edges over many further k-points): 19 s on 16 vCPUs (Intel Xeon)."]}}